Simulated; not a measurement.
{"formula": "Li2CdSnS4", "space_group": "Pmn2_1", "property": "electronic permittivity and Born charges", "method": {"name": "HSE06 perturbation theory, with the ions held, on the structure from r²SCAN", "program": "dft", "known_error": "In our tests of HSE06 on 19 crystals without moments, the electronic permittivity was typically 2% from the measured one, and at worst 35% too low."}, "notes": ["The indices and the reflectance, at normal incidence, hold well below the gap and above the vibrations, and the polarisability is by Clausius and Mossotti's relation. A single permittivity is a mean over directions, and the single index and the reflectance follow from the mean electronic permittivity. The principal indices are listed lowest first, and the birefringence is their spread.", "Tensors have x along a and y in the plane of a and b, and a Born tensor is that of the atom at its site's listed position, with a row for each direction of the field. An element's sites are numbered in the structure's order.", "The structure's stability wasn't tested in HSE06.", "The values leave out spin–orbit coupling.", "The remaining notes are on the crystal's structure and ground state.", "The gap in r²SCAN is typically 20 to 30% too narrow, by our tests."], "values": {"electronic_permittivity": 4.42, "refractive_index": 2.1, "principal_refractive_indices": [2.048, 2.122, 2.138], "birefringence": 0.09, "reflectance_below_the_gap": 0.126, "electronic_polarisability_Å3_per_formula_unit": 23.2, "electronic_permittivity_tensor": [[4.57, 0, 0], [0, 4.2, 0], [0, 0, 4.5]], "born_charges_e": [{"site": "Li", "mean": 1.07, "tensor": [[0.92, 0.06, -0.1], [-0.09, 1.21, -0.09], [0.11, 0.17, 1.07]]}, {"site": "Cd", "mean": 2.13, "tensor": [[2.46, 0, 0], [0, 1.71, -0.16], [0, 0.42, 2.23]]}, {"site": "Sn", "mean": 2.9, "tensor": [[3.21, 0, 0], [0, 2.4, 0.14], [0, -0.47, 3.09]]}, {"site": "S1", "mean": -1.73, "tensor": [[-1.34, 0, 0], [0, -1.84, 0.26], [0, 0.33, -2.01]]}, {"site": "S2", "mean": -1.75, "tensor": [[-1.36, 0, 0], [0, -1.57, -0.23], [0, -0.13, -2.31]]}, {"site": "S3", "mean": -1.84, "tensor": [[-2.41, -0.17, -0.14], [-0.04, -1.56, -0.15], [-0.1, -0.01, -1.57]]}]}, "structure": {"cell": {"a": 8, "b": 6.988, "c": 6.536}, "sites": [["Li", "4b", 0.2482, 0.1684, 0], ["Cd", "2a", 0, 0.3419, 0.5], ["Sn", "2a", 0, 0.6698, 0.9977], ["S", "2a", 0, 0.3424, 0.1089], ["S", "2a", 0, 0.6847, 0.63], ["S", "4b", 0.2408, 0.8375, 0.1257]], "relaxed_in": "r²SCAN", "starting_structure": "a measured one from the Crystallography Open Database"}, "ground_state": {"method": "r²SCAN", "program": "dft", "energy_above_hull_meV_per_atom": 0, "magnetic_order": "none"}, "run_times": {"this_property": ["HSE06 single point (16 atoms, 3×3×3 k-mesh): 39 s on 16 vCPUs (Intel Xeon).", "HSE06 DFPT permittivity and Born charges with their ground state (16 atoms, 3×3×3 k-mesh, further k-points of its own for the field's response): 1.7 min on 32 vCPUs (Intel Xeon).", "Together these used 66 vCPU-minutes."]}}